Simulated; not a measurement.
{"formula": "CaCeO2Te", "space_group": "I4mm", "property": "spin–orbit splittings at the band edges", "method": {"name": "r²SCAN with spin–orbit coupling", "program": "dft", "known_error": "In our tests on 11 semiconductors with no atom heavier than tellurium, r²SCAN's split-off energies were typically 5% under the measured ones (in Carrier and Wei, arXiv:cond-mat/0403409), while its gaps are usually too narrow, and its spin splittings have had only one test against measurement (Sakano et al., arXiv:1205.3005)."}, "notes": ["The bands, and so the gap, were made self-consistent with spin–orbit coupling, with no atom moved.", "Coordinates of k are in the reciprocal axes of the conventional cell.", "The remaining notes are on the crystal's structure and ground state.", "With spin–orbit coupling a gap in r²SCAN is usually too narrow, so it needn't be nearer the real one than the gap without."], "caution": "Some of these results are doubtful; see the notes after them.", "structure": {"cell": {"a": 3.974, "c": 12.633}, "sites": [["Ca", "2a", 0, 0, 0], ["Ce", "2a", 0, 0, 0.3263], ["O", "4b", 0, 0.5, 0.4049], ["Te", "2a", 0, 0, 0.6653]], "relaxed_in": "r²SCAN", "starting_structure": "a calculated one from the Alexandria database"}, "values": {"r²SCAN_gap_without_the_coupling_eV": 0.58, "r²SCAN_gap_with_the_coupling_eV": 0.3, "valence_top_at": "near k = (0.01, 0, 0.01)", "conduction_bottom_at": "near k = (0.2, 0.2, 0)", "valence_spin_splitting_meV": 14, "valence_spin_splitting_coefficient_α_eV_Å": 0.33, "conduction_spin_splitting_meV": 75}, "ground_state": {"method": "r²SCAN", "program": "dft", "energy_above_hull_meV_per_atom": 24, "magnetic_order": "none"}, "notes_on_the_results": {"notes": ["In so narrow a gap the coupling may have inverted the bands, which this calculation doesn't check.", "r²SCAN's gap with the coupling, 0.30 eV, is well under HSE06's with spin–orbit coupling, 0.78, which can make the spin splittings many times too large.", "Without the coupling, neither edge is a threefold level that lies clear of the other bands, so no split-off energy is given.", "Spins at the valence edge: the band's two branches lie 14 meV apart. The edge lies 0.023 Å⁻¹ from Γ, where time reversal makes them meet, and 2.2 meV higher than the band there. Near Γ they part by 2αk, with a linear coefficient α of 0.33 eV Å across [0 0 1] and next to nothing along it. The two branches carry next to no spin.", "Spins at the conduction edge: the band's two branches lie 75 meV apart. The edge is a valley away from the k-points at which time reversal makes them meet, so it has no linear coefficient. Of such points the band comes nearest to the edge at the zone-boundary point k = (0.5, 0, 0.5), 25 meV higher, near which its branches part by 2αk, with α of 0.17 eV Å along [0 1 0], 0.08 roughly along [1 0 0], and next to nothing at right angles to both.", "The remaining notes are on the crystal's structure and ground state.", "At its size, the gap in r²SCAN is typically 20 to 40% too narrow, by our tests, and can be under half the real one."]}, "run_times": {"this_property": ["r²SCAN+SOC single point with band energies (5 atoms, 147 k-points, with a search for the band edges over many further k-points): 8 s on 16 vCPUs (AMD EPYC)."]}}